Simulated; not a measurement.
{"formula": "LiMgAl3H12", "space_group": "P2_1/c", "property": "electronic permittivity and Born charges", "method": {"name": "HSE06 perturbation theory, with the ions held, on the structure from r²SCAN", "program": "dft", "known_error": "In our tests of HSE06 on 19 crystals without moments, the electronic permittivity was typically 2% from the measured one, and at worst 35% too low."}, "notes": ["The indices and the reflectance, at normal incidence, hold well below the gap and above the vibrations, and the polarisability is by Clausius and Mossotti's relation. A single permittivity is a mean over directions, and the single index and the reflectance follow from the mean electronic permittivity. The principal indices are listed lowest first, and the birefringence is their spread.", "Tensors have x along a and y in the plane of a and b, and a Born tensor is that of the atom at its site's listed position, with a row for each direction of the field. An element's sites are numbered in the structure's order.", "The structure's stability wasn't tested in HSE06.", "The remaining notes are on the crystal's structure and ground state.", "The gap in r²SCAN is typically 20 to 30% too narrow, by our tests."], "structure": {"cell": {"a": 8.278, "b": 8.741, "c": 14.019, "beta": 124.71}, "sites": [["Li", "4e", 0.1305, 0.0281, 0.3806], ["Mg", "4e", 0.3707, 0.0308, 0.1168], ["Al", "4e", 0.0411, 0.7485, 0.0034], ["Al", "4e", 0.2354, 0.1313, 0.8452], ["Al", "4e", 0.4765, 0.6226, 0.8608], ["H", "4e", -0.0014, 0.6253, 0.9072], ["H", "4e", 0.0507, 0.6867, 0.1146], ["H", "4e", 0.0422, 0.0271, 0.7841], ["H", "4e", 0.1261, 0.1204, 0.0623], ["H", "4e", 0.2098, 0.1883, 0.323], ["H", "4e", 0.2452, 0.661, 0.5463], ["H", "4e", 0.2986, 0.073, 0.5461], ["H", "4e", 0.3409, 0.624, 0.9088], ["H", "4e", 0.3609, 0.1039, 0.9856], ["H", "4e", 0.3786, 0.5066, 0.7513], ["H", "4e", 0.3839, 0.0709, 0.8123], ["H", "4e", 0.4786, 0.7123, 0.3078]], "relaxed_in": "r²SCAN", "starting_structure": "a calculated one from the Materials Project"}, "values": {"electronic_permittivity": 2.79, "refractive_index": 1.67, "principal_refractive_indices": [1.668, 1.67, 1.673], "birefringence": 0.006, "reflectance_below_the_gap": 0.063, "electronic_polarisability_Å3_per_formula_unit": 18.6, "electronic_permittivity_tensor": [[2.8, 0, 0], [0, 2.78, 0], [0, 0, 2.79]], "born_charges_e": [{"site": "Li", "mean": 1.11, "tensor": [[1.1, -0.04, 0.1], [0.06, 1.16, 0.09], [-0.1, 0.12, 1.07]]}, {"site": "Mg", "mean": 2.0, "tensor": [[1.98, 0.11, 0.19], [0.04, 2.08, -0.14], [-0.12, -0.1, 1.95]]}, {"site": "Al1", "mean": 1.78, "tensor": [[1.93, 0, 0.05], [0.15, 1.85, 0.05], [0.17, 0.08, 1.56]]}, {"site": "Al2", "mean": 1.76, "tensor": [[1.78, -0.19, -0.22], [-0.17, 1.52, -0.02], [0.03, 0.09, 1.98]]}, {"site": "Al3", "mean": 1.73, "tensor": [[1.58, 0.03, -0.06], [0.18, 1.76, 0.06], [0.09, 0.27, 1.86]]}, {"site": "H1", "mean": -0.69, "tensor": [[-0.65, 0.14, 0.08], [0.14, -0.72, -0.14], [0.06, -0.11, -0.69]]}, {"site": "H2", "mean": -0.66, "tensor": [[-0.72, -0.09, 0.06], [-0.12, -0.64, 0.05], [0.06, 0.02, -0.61]]}, {"site": "H3", "mean": -0.65, "tensor": [[-0.6, -0.05, -0.06], [-0.05, -0.55, -0.1], [-0.07, -0.13, -0.79]]}, {"site": "H4", "mean": -0.73, "tensor": [[-0.83, 0.22, -0.18], [0.22, -0.78, 0.15], [-0.17, 0.13, -0.59]]}, {"site": "H5", "mean": -0.64, "tensor": [[-0.57, -0.1, 0.05], [-0.09, -0.8, 0.04], [0.03, 0.03, -0.56]]}, {"site": "H6", "mean": -0.74, "tensor": [[-0.8, 0.29, -0.15], [0.25, -0.84, 0.14], [-0.15, 0.18, -0.59]]}, {"site": "H7", "mean": -0.67, "tensor": [[-0.67, 0, -0.12], [0.02, -0.59, -0.06], [-0.14, -0.05, -0.77]]}, {"site": "H8", "mean": -0.65, "tensor": [[-0.79, -0.13, 0.02], [-0.14, -0.59, -0.01], [0.03, -0.02, -0.57]]}, {"site": "H9", "mean": -0.75, "tensor": [[-0.59, -0.03, 0.18], [-0.01, -0.59, 0.08], [0.11, 0.09, -1.07]]}, {"site": "H10", "mean": -0.75, "tensor": [[-0.57, 0.05, 0.12], [0.05, -0.66, -0.26], [0.18, -0.26, -1.0]]}, {"site": "H11", "mean": -0.74, "tensor": [[-1.05, 0.24, -0.04], [0.24, -0.6, 0.04], [-0.02, 0.03, -0.58]]}, {"site": "H12", "mean": -0.72, "tensor": [[-0.54, 0.13, -0.01], [0.19, -1.0, 0.02], [-0.02, 0.07, -0.6]]}]}, "ground_state": {"method": "r²SCAN", "program": "dft", "energy_above_hull_meV_per_atom": 39, "magnetic_order": "none"}, "run_times": {"this_property": ["HSE06 single point (68 atoms, 4 k-points): 21 s on 16 vCPUs (Intel Xeon).", "HSE06 DFPT permittivity and Born charges with their ground state (68 atoms, 4 k-points, further k-points of its own for the field's response): 57 s on 32 vCPUs (Intel Xeon).", "Together these used 36 vCPU-minutes."]}}